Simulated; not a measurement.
{"formula": "ZnTi(BO3)2", "space_group": "P2_1/c", "property": "point defect", "of": {"defect": "Al on Zn's site"}, "method": {"name": "r²SCAN supercell at one k-point, searched from several starting structures in PBEsol, relaxed in VASP, given its energies by single points in our DFT code, corrected for its size, and set against HSE06's band edges", "program": "VASP 6.6.1 for the supercells' structures, with our DFT code for their energies, our DFT code for the band edges and the permittivity, and pydefect 0.10.1 for the correction", "known_error": "Twenty donors' levels were 0.15 eV from measured ones on average, but the seven deeper than 0.1 eV were 0.4 off and the worst 1.4; formation energies were 0.5 eV off for Schottky and Frenkel pairs, nearly all in halides, and a like calculation of neutral oxygen vacancies was 0.8 eV off. All those tests but the oxygen vacancies' had VASP's energies for the supercells, and not our DFT code's. The cells weren't relaxed again in our DFT code, which would usually change the energies only slightly. A capture's relaxation and emission peak are more sensitive to that."}, "notes": ["Charges from +1 to −1 were calculated, in a supercell of 120 atoms whose images lie 10.5 Å apart. There, at one mean-value k-point, away from Γ, VASP relaxed ten defect structures with PBEsol, and then, with r²SCAN, the best at each charge that the defect held. A relaxation stops, often at its first step in the second functional, once it is predicted to gain under 4 meV more in the first or 8 meV in the second, and that gain is counted. One that runs out of steps may have up to 50 meV left. The size correction (after Kumagai and Oba) uses a static permittivity of 17 to 26 by axis.", "Only the nearest neighbours are listed, so longer bonds may be left out. In such a compound of Ti, HSE06's gap may be too wide as well as too narrow, and the levels' depths err with it. The edges' error also passes into the formation energies of charged states, and of those with a shallow or localised carrier.", "The remaining notes are on the crystal's structure and ground state.", "In a wide-gap oxide of Ti, V, Nb, Ta, Mo or W, the gap in r²SCAN is typically 0 to 15% below the measured edge of absorption, by our tests."], "caution": "Some of these results are doubtful; see the notes after them.", "values": {"host_band_gap_eV": 4.38, "stable_charges": [1, 0], "further_charges_may_be_stable": true, "transition_levels": [{"charges": "+1/0", "above_valence_band_eV": 3.38, "below_conduction_band_eV": 1.0, "kind": "electron localised at the defect"}], "formation_energy_with_fermi_level_at_valence_band_top_eV": {"+1": -3.39, "0": -0.01}, "formation_energy_with_fermi_level_in_mid_gap_eV": -1.2, "growth_for_these_energies": {"favours_the_defect": "most", "chemical_potentials_from_elements_at_0_K_eV": {"Al": -2.91, "Zn": 0.0}, "in_equilibrium_with": ["the phases into which the crystal would decompose, in its place", "elemental Zn", "solid Zn₄B₆O₁₃ from the Materials Project", "solid ZnB₄O₇ from the Materials Project", "solid Al₄B₆O₁₅ from the Materials Project"]}, "unpaired_electrons": {"+1": 0, "0": 1}, "capture_of_a_carrier": {"charge_before": 0, "captures": "hole", "zero_phonon_line_eV": 3.38, "relaxation_energy_eV": 0.82, "mean_phonon_energy_meV": 102, "huang_rhys_factor": 8.0, "classical_barrier_to_nonradiative_capture_eV": 2.02, "emission_peak_if_radiative_eV": 2.57, "emission_width_at_300_K_eV": 0.69}}, "structure": {"cell": {"a": 4.433, "b": 5.65, "c": 8.614, "beta": 119.54}, "sites": [["Zn", "2a", 0, 0, 0], ["Ti", "2d", 0.5, 0, 0.5], ["B", "4e", 0.2483, 0.1294, 0.7472], ["O", "4e", 0.0642, 0.6735, 0.904], ["O", "4e", 0.2742, 0.1959, 0.9081], ["O", "4e", 0.4766, 0.5385, 0.7628]], "relaxed_in": "r²SCAN", "starting_structure": "a calculated one from the Open Quantum Materials Database"}, "ground_state": {"method": "r²SCAN", "program": "our DFT code", "energy_above_hull_meV_per_atom": 72, "magnetic_order": "none"}, "notes_on_the_results": {"notes": ["Aligned by the mean electrostatic potential, HSE06's valence-band top lies 0.83 eV below r²SCAN's, and its conduction-band bottom 0.56 eV above r²SCAN's, whose gap is 2.99 eV with the supercell's settings. Unless it is said below, a deep level stays put while those edges move, so its depth changes by that edge's shift.", "The formation energies and levels are from single points in our DFT code with r²SCAN, at the same k-point, on the structures that VASP relaxed: the perfect cell's and the defect's at charges of +1 and 0, and also as the trapped electron distorts it. The elements' energies are our DFT code's too, as the chemical potentials are. The structures, the spins, the orbitals that decide which states count and the relaxation that follows a capture are VASP's. So are r²SCAN's own gap and band edges above, and the energy by which the perfect crystal traps a carrier, which therefore compares only roughly with the energies here.", "At the level (+1/0) the electron is localised on a single Ti (one with 6 O neighbours). Its energy is taken from the orbital that it fills, in the distorted cell with that orbital empty, since r²SCAN would spread it out, and moves with the conduction-band bottom from r²SCAN to HSE06. It isn't known whether the defect can turn negative, since no starting structure put a second electron into the first one's distortion.", "At a charge of +1, it has 6 O at 1.90 to 2.03 Å, where Zn had 6 O at 2.07 to 2.22 Å. At a charge of 0 the defect has the localised electron. 90% of its orbital is on one Ti. The Ti's 6 bonds to O, of 1.93 to 2.07 Å, lengthen by between 0.03 and 0.11 Å.", "These energies put the crystal 72 meV per atom above its competing phases of other formulas, so it is taken as level with them, which narrows the chemical potentials' range or fixes them.", "At a charge of 0 the defect can capture a hole from the valence-band top, which frees 3.38 eV. The atoms then move, by 1.4 amu^½ Å in mass-weighted distance, and give 0.82 eV to phonons, so the emission peaks at 2.57 eV. Of that relaxation, 0.31 eV is the correction for the cell's size, mostly for the ions' polarisation beyond it. The motion and its forces are only those within the cell. By the forces that set off that motion, the phonons' mean energy is 102 meV, and so the Huang–Rhys factor is 8.0. That makes the band 0.68 eV wide at half its height in the cold, and 0.69 eV at 300 K. The two states' parabolas cross 2.0 eV up, which is the classical barrier to capture without light. Any error in HSE06's gap passes into these energies. Stiff modes rule the phonons' mean energy, so the Huang–Rhys factor is a lower bound. The hole is taken from its band's edge, though by this method it first traps itself in this crystal, by 0.75 eV, which would lower the zero-phonon line by as much. In our tests in GaN, this method's emission peaks were 0.15 to 0.9 eV too low.", "At a charge of −1 the extra electrons spread widely from each of the search's usual starting structures that settled in PBEsol, whose conduction band lies too low. So four distorted starting structures were relaxed again at a k-point where that band lies 0.05 eV higher. None gave a settled structure with those electrons localised in the gap. A DX centre isn't ruled out.", "By this method an electron also traps itself in the perfect crystal, by 0.74 eV, so no more than the rest of its depth binds it to the defect.", "O₂ is taken as no richer than at 1000 K and 1 bar, and all else is at 0 K. With the Fermi level less than 3.39 eV above the valence-band top its energy is below zero, so it would form until it had pushed the Fermi level back. No growth is in equilibrium with so unstable a crystal. Its own atoms' chemical potentials are on average 0.07 eV higher than those that are used, and one element's may be many times that, which would shift the formation energies, but not the levels. When neutral it costs about nothing, so it mixes freely with the host."]}, "run_times": {"this_property": ["Our DFT code, r²SCAN single point (20 atoms, 48 k-points): 5 s on 4 vCPUs (AMD EPYC).", "Our DFT code, HSE06 single point with band energies (20 atoms, 36 k-points, bands at 5 k-points): 2.6 min on 16 vCPUs (Intel Xeon).", "Our DFT code, r²SCAN single point with band energies (20 atoms, 96 k-points, bands at 4 k-points): 15 s on 4 vCPUs (Intel Xeon).", "Our DFT code, r²SCAN DFPT Γ-point phonons, permittivity and Born charges with their ground state (20 atoms, 48 k-points, further k-points of its own for the field's response): 46 s on 16 vCPUs (Intel Xeon).", "pydefect, finite-size charge corrections, 15 runs: 2 to 5 s each on 4 vCPUs (AMD EPYC), summing to 44 s.", "Our DFT code, r²SCAN single point, 4 runs (120 atoms, 1 k-point): from 37 s (charged cell) to 3.7 min (spin-polarised) on 4 vCPUs (Intel Xeon), summing to 6.7 min.", "Our DFT code, r²SCAN single point with band energies (20 atoms, 96 k-points, bands at 16 k-points): 15 s on 4 vCPUs (Intel Xeon).", "Its runs, timed or not, include those on the perfect crystal, and any on an element, but not those behind its hull of competing phases."]}}